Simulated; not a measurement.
{"formula": "La4RuPt", "space_group": "C2/c", "property": "electric field gradients and quadrupole couplings", "method": {"name": "r²SCAN", "program": "dft", "known_error": "These runs use's own PAW data, which differ from the ground state's."}, "notes": ["The gradients are for atoms at rest. Vzz is the tensor's principal value of largest size. A coupling is the size of eQVzz/h, for the isotope's tabulated quadrupole moment Q (Stone, IAEA, INDC(NDS)-0833, 2021). A site's number counts its element's sites in the structure's order.", "Spin–orbit coupling is left out, which can move the gradients at and beside Pt. In our tests it moved some heavy elements' by next to nothing, and Bi's in Bi₂Se₃ by over half.", "We haven't compared a gradient at Pt with measurement, so the known error doesn't cover it."], "caution": "Some of these results are doubtful; see the notes after them.", "structure": {"cell": {"a": 8.694, "b": 15.562, "c": 7.13, "beta": 127.06}, "sites": [["La", "8f", 0.2209, 0.199, 0.2265], ["La", "8f", 0.2492, 0.0497, 0.7418], ["Ru", "4e", 0, 0.0935, 0.25], ["Pt", "4e", 0, 0.5861, 0.25]], "relaxed_in": "r²SCAN", "starting_structure": "a calculated one from the Alexandria database"}, "values": {"sites": {"La1": {"Vzz_1e21_V_per_m2": -9.76, "asymmetry": 0.83, "isotope": "139La", "quadrupole_coupling_size_MHz": 48.6, "highest_NQR_line_MHz": 9.65}, "La2": {"Vzz_1e21_V_per_m2": 3.35, "asymmetry": 0.24, "isotope": "139La", "quadrupole_coupling_size_MHz": 16.7, "highest_NQR_line_MHz": 3.56}, "Ru": {"Vzz_1e21_V_per_m2": 3.61, "asymmetry": 0.01, "isotope": "101Ru", "quadrupole_coupling_size_MHz": 40.1, "highest_NQR_line_MHz": 12.0}, "Pt": {"Vzz_1e21_V_per_m2": 7.43, "asymmetry": 0.95, "Vzz_axis": "at 37° to its shortest bond (to La)"}}}, "ground_state": {"method": "r²SCAN", "program": "dft", "energy_above_hull_meV_per_atom": 41, "magnetic_order": "none"}, "notes_on_the_results": {"notes": ["By Löwdin's projections in the DFT code, Pt's d orbitals hold 8.95 electrons, and dxy + dx²−y² − (dxz + dyz)/2 − dz² is +0.02, with z along the axis of Vzz. These counts move charge from anions to cations, so they compare only between sites with like neighbours, and to about 0.03 electron. A positive imbalance makes Vzz more positive, but uneven p orbitals, which aren't counted, often outweigh it.", "The gradient at Pt is what is left of large parts that cancel.", "At La1, La2 and Ru, a coarser mesh of k-points may change the gradient by up to a quarter, or by 0.04 × 10²¹ V/m² where it is small.", "Where the asymmetry is near 1, Vzz's sign and axis say little.", "The remaining notes are on the crystal's structure and ground state.", "Started from a learned potential's guess instead, DFT relaxes the crystal into another form, with space group Fddd and 30.59 Å³ per atom, which is 20 meV per atom lower, and which the energy above the hull doesn't count."]}, "run_times": {"this_property": ["r²SCAN single point with electric field gradients (12 atoms, 504 k-points): 4.9 min on 4 vCPUs (Intel Xeon).", "r²SCAN single point with electric field gradients on a coarser k-mesh as a check (12 atoms, 245 k-points): 2.8 min on 4 vCPUs (Intel Xeon).", "r²SCAN single point (12 atoms, 245 k-points): 50 s on 16 vCPUs (Intel Xeon).", "Together these used 44 vCPU-minutes."]}}